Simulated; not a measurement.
{"formula": "In2GeTe", "space_group": "I-42d", "property": "surface energy and band edges", "of": {"face": "(1 1 0)", "termination": "In, with GeTe at 0.20 Å beneath it as cut"}, "method": {"name": "r²SCAN+rVV10 on a slab, with HSE06 for the band edges that are marked so", "program": "dft", "known_error": "In our tests on ten faces, ionisation energies were on average 0.4 eV off in HSE06 and 0.8 in r²SCAN, and up to 1.1 and 1.7 too low (MgO), and seven faces' affinities 0.3 and 0.4 eV off on average, and up to 0.9 and 1.2; the surface energy is untested."}, "notes": ["The cut breaks 3.5 In–Ge (2.60 Å) and 3.5 In–Te (2.93 Å) bonds per nm², for the two new faces together.", "The slab is bare and stoichiometric. A learned potential (PET-OMat) chose its cut and starting positions, from which r²SCAN+rVV10 relaxed it, with its middle held. A reconstruction may have been missed.", "The remaining notes are on the crystal's structure and ground state.", "The ground state's two gaps alone don't show whether spin–orbit coupling has inverted the bands.", "With spin–orbit coupling a gap in r²SCAN+rVV10 is usually too narrow, unless the bands are inverted, so it needn't be nearer the real one than the gap without."], "caution": "Some of these results are doubtful; see the notes after them.", "structure": {"cell": {"a": 6.358, "c": 12.747}, "sites": [["In", "8d", 0.206, 0.25, 0.125], ["Ge", "4a", 0, 0, 0], ["Te", "4b", 0, 0, 0.5]], "relaxed_in": "r²SCAN+rVV10", "starting_structure": "a calculated one from the Alexandria database", "slab": {"atoms": 40, "thickness_A": 22.5, "surface_cell": {"a": 7.8, "b": 7.8, "gamma": 109.6}}}, "values": {"surface_energy_J_per_m2": 0.57, "ionisation_energy_eV": 4.81, "electron_affinity_eV": 4.57, "ionisation_energy_hse06_eV": 4.91, "electron_affinity_hse06_eV": 4.41, "gap_at_face_eV": 0.24, "tensile_surface_stress_averaged_over_directions_N_per_m": 0.5, "outer_atoms_move_out_from_slab_middle_A": {"In": -0.6}}, "ground_state": {"method": "r²SCAN+rVV10", "program": "dft", "energy_above_hull_meV_per_atom": 6, "magnetic_order": "none"}, "notes_on_the_results": {"notes": ["The values leave out spin–orbit coupling, which takes the crystal's gap from 0.24 to 0.08 eV, and can move both band edges. If it inverts the bands, the real face may have states that cross the gap.", "The remaining notes are on the crystal's structure and ground state.", "In r²SCAN+rVV10, a gap as narrow as this crystal's is often half the real one, or less."]}, "run_times": {"this_property": ["The learned potential PET-OMat, first guess at the structure, which DFT may not use (8 atoms): 14 s on 4 vCPUs (AMD EPYC).", "The learned potential PET-OMat, screening and relaxations of candidate slabs, 3 runs (at most 128 atoms): from 57 s (1 face) to 3.4 min (13 faces) on 16 vCPUs, summing to 5.6 min.", "r²SCAN+rVV10 relaxation in a fixed cell (24 atoms, 9 k-points, cell with vacuum, 6 steps): 2.2 min on 4 vCPUs (Intel Xeon 6975P-C).", "r²SCAN+rVV10 relaxation in a fixed cell, 8 runs (cell with vacuum): from 25 s (16 atoms, 16 k-points, 6 steps) to 8.3 min (64 atoms, 20 k-points, 6 steps) on 16 vCPUs, summing to 25 min.", "r²SCAN+rVV10 single point, 17 runs: from 16 s (16 atoms, 25 k-points, cell with vacuum) to 6.4 min (48 atoms, 35 k-points, cell with vacuum) on 16 vCPUs, summing to 34 min.", "r²SCAN+rVV10 single point, 6 runs: from 12 s (8 atoms, 128 k-points) to 84 s (8 atoms, 756 k-points) on 4 vCPUs, summing to 3.8 min.", "r²SCAN+rVV10 single point with band energies, 3 runs (cell with vacuum): from 60 s (24 atoms, 25 k-points, bands at 16 k-points) to 3.4 min (64 atoms, 10 k-points, bands at 14 k-points) on 16 vCPUs (AMD EPYC), summing to 6.5 min.", "r²SCAN+rVV10 single point with band energies (8 atoms, 75 k-points, bands at 1 k-point): 14 s on 4 vCPUs (AMD EPYC).", "HSE06 single point with band energies, 2 runs (8 atoms, 75 k-points): 37 s (bands at 1 k-point) and 39 s (bands at 3 k-points) on 16 vCPUs.", "HSE06 single point, 2 runs (9 k-points, cell with vacuum): 5.7 min (16 atoms) and 12 min (24 atoms) on 16 vCPUs (AMD EPYC).", "HSE06 single point, 2 runs (48 atoms, 6 k-points, cell with vacuum): 48 min to 2.6 h each on 32 vCPUs (AMD EPYC).", "Together these used 133 vCPU-hours.", "These runs were for 5 cuts of its faces together."]}}